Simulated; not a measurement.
{"formula": "Ta3Ru", "space_group": "Pm-3n", "property": "electric field gradients and quadrupole couplings", "method": {"name": "r²SCAN", "program": "dft", "known_error": "In our tests on 74 crystals, 83 quadrupole couplings of various elements lay typically 10% from the measured ones, and within 25% four times in five, though small ones can be far off."}, "notes": ["The gradients are for atoms at rest. Vzz is the tensor's principal value of largest size. A coupling is the size of eQVzz/h, for the isotope's tabulated quadrupole moment Q (Stone, IAEA, INDC(NDS)-0833, 2021).", "Spin–orbit coupling is left out, which can move the gradients at and beside Ta. In our tests it moved some heavy elements' by next to nothing, and Bi's in Bi₂Se₃ by over half."], "structure": {"cell": {"a": 5.134}, "sites": [["Ta", "6c", 0.25, 0, 0.5], ["Ru", "2a", 0, 0, 0]], "relaxed_in": "r²SCAN", "starting_structure": "a calculated one from the Alexandria database"}, "values": {"sites": {"Ta": {"Vzz_1e21_V_per_m2": 23.7, "asymmetry": 0.0, "Vzz_axis": "along ⟨100⟩ (towards a neighbouring Ta)", "isotope": "181Ta", "quadrupole_coupling_size_MHz": 1819, "highest_NQR_line_MHz": 390}, "Ru": {"Vzz_1e21_V_per_m2": 0.0}}}, "ground_state": {"method": "r²SCAN", "program": "dft", "energy_above_hull_meV_per_atom": 15, "magnetic_order": "none"}, "notes_on_the_results": {"notes": ["Among the atoms of Ta, Vzz lies along 3 different directions.", "By Löwdin's projections, Ta's d orbitals hold 4.07 electrons, and dxy + dx²−y² − (dxz + dyz)/2 − dz² is −0.38, with z along the axis of Vzz. These counts move charge from anions to cations, so they compare only between sites with like neighbours, and to about 0.03 electron. A positive imbalance makes Vzz more positive, but uneven p orbitals, which aren't counted, often outweigh it.", "The remaining notes are on the crystal's structure and ground state.", "The crystal lies 15 meV per atom above another structure of this formula, one from Alexandria in space group P4/mmm."]}, "run_times": {"this_property": ["r²SCAN single point with electric field gradients, 2 runs (8 atoms): 11 s (1,372 k-points) and 15 s (2,916 k-points) on 4 vCPUs (AMD EPYC).", "r²SCAN single point (8 atoms, 686 k-points): 11 s on 4 vCPUs (AMD EPYC).", "Together these used 2.5 vCPU-minutes."]}}